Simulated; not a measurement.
{"formula": "Na2TiPoO6", "space_group": "R3", "property": "electric field gradients and quadrupole couplings", "method": {"name": "r²SCAN", "program": "dft", "known_error": "In our tests on 74 crystals, 83 quadrupole couplings of various elements lay typically 10% from the measured ones, and within 25% four times in five, though small ones can be far off."}, "notes": ["The gradients are for atoms at rest. Vzz is the tensor's principal value of largest size. A coupling is the size of eQVzz/h, for the isotope's tabulated quadrupole moment Q (Stone, IAEA, INDC(NDS)-0833, 2021). A site's number counts its element's sites in the structure's order.", "Spin–orbit coupling is left out, which can move the gradients at and beside Po. In our tests it moved some heavy elements' by next to nothing, and Bi's in Bi₂Se₃ by over half.", "We haven't compared a gradient at Po with measurement, so the known error doesn't cover it.", "The remaining notes are on the crystal's structure and ground state.", "Nearly all the compounds of Po from which the hull is built are copies of like elements' compounds, so a missing competing phase is likelier than usual."], "caution": "The crystal's structure or ground state is in some doubt; see the notes after the results.", "structure": {"cell": {"a": 5.364, "c": 15.758}, "sites": [["Na", "3a", 0, 0, 0], ["Na", "3a", 0, 0, 0.2805], ["Ti", "3a", 0, 0, 0.4859], ["Po", "3a", 0, 0, 0.7954], ["O", "9b", 0.0244, 0.3976, 0.0668], ["O", "9b", 0.0585, 0.7212, 0.5439]], "relaxed_in": "r²SCAN", "starting_structure": "a guess, made by putting other elements into another crystal's structure, with its cell estimated from like compounds, by learned potentials and a fit to DFT's volumes"}, "values": {"sites": {"Na1": {"Vzz_1e21_V_per_m2": 0.24, "asymmetry": 0.0, "Vzz_axis": "along c", "isotope": "23Na", "quadrupole_coupling_size_MHz": 0.613, "highest_NQR_line_MHz": 0.306}, "Na2": {"Vzz_1e21_V_per_m2": -0.163, "asymmetry": 0.0, "Vzz_axis": "along c", "isotope": "23Na", "quadrupole_coupling_size_MHz": 0.41, "highest_NQR_line_MHz": 0.205}, "Ti": {"Vzz_1e21_V_per_m2": 1.94, "asymmetry": 0.0, "isotope": "49Ti", "quadrupole_coupling_size_MHz": 11.6, "highest_NQR_line_MHz": 2.49}, "Po": {"Vzz_1e21_V_per_m2": 7.02, "asymmetry": 0.0}, "O1": {"Vzz_1e21_V_per_m2": 11.9, "asymmetry": 0.24, "isotope": "17O", "quadrupole_coupling_size_MHz": 7.38, "highest_NQR_line_MHz": 2.19}, "O2": {"Vzz_1e21_V_per_m2": 8.46, "asymmetry": 0.11, "isotope": "17O", "quadrupole_coupling_size_MHz": 5.24, "highest_NQR_line_MHz": 1.57}}}, "ground_state": {"method": "r²SCAN", "program": "dft", "energy_above_hull_meV_per_atom": 25, "magnetic_order": "none"}, "notes_on_the_results": {"notes": ["The remaining notes are on the crystal's structure and ground state.", "Spin–orbit coupling narrows the gap in r²SCAN little, if at all. In our tests on such compounds of Pb, Bi or Po, that gap was typically 20 to 30% narrower than HSE06's, which may itself be too wide."]}, "run_times": {"this_property": ["r²SCAN single point with electric field gradients (10 atoms, 320 k-points): 26 s on 4 vCPUs (Intel Xeon)."]}}